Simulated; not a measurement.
{"formula": "MgAl2O4", "space_group": "P3m1", "property": "phonon spectrum", "method": {"name": "harmonic phonons by finite displacements in r²SCAN", "program": "The DFT code for the forces and phonopy 4.13 for the interpolation, with our own scripts for the force constants and sums", "known_error": "In our tests of r²SCAN on insulators without moments, the highest optical frequency at Γ, without any longitudinal shift, was typically 1.3% from the measured one (91 crystals) and the entropy at 298 K 1.2% (62), with nine in ten within about 6 and 4%, but one soft polar mode was 30% too low."}, "notes": ["The force constants are from frozen waves at 4 distinct wavevectors, on a superlattice that is at least 11 Å across.", "The LO–TO splitting is from Born charges and ε∞ found by perturbation theory with r²SCAN.", "The optical frequencies at Γ are without the shift of the longitudinal modes.", "The sums over the modes are given whether or not the crystal survives to each temperature, and leave out anharmonicity and thermal expansion.", "An instability between the calculated wavevectors could be missed, as could a weak one to a uniform strain.", "The Debye temperature is that of a Debye spectrum with the same mean frequency, and can lie far from the usual one, which rests on the sound waves.", "The dispersion's lines are in the reciprocal axes of the conventional cell, and run from Γ up to the wave that doubles the primitive cell. A point with * is interpolated, which is least sure for the lowest branches, and can make a real mode imaginary. At ζ = 0 the longitudinal modes have their shift for that direction. Only the lowest and the highest modes are listed, and … stands for the rest.", "The remaining notes are on the crystal's structure and ground state.", "The gap in r²SCAN is typically 20 to 30% too narrow, by our tests."], "values": {"has_imaginary_modes": false, "highest_frequency_cm-1": 859, "optical_frequencies_at_gamma_cm-1": [114, 114, 115, 115, 226, 226, 231, 237, 238, 238, 246, 255, 255, 258, 263, 291, 291, 299, 309, 309, 311, 311, 312, 318, 320, 320, 322, 322, 327, 342, 342, 346, 346, 350, 353, 353, 359, 370, 373, 373, 373, 384, 384, 389, 407, 407, 410, 410, 422, 422, 432, 432, 436, 441, 441, 449, 449, 451, 454, 457, 470, 470, 475, 475, 486, 486, 486, 497, 497, 504, 509, 509, 516, 516, 535, 535, 548, 548, 556, 561, 561, 564, 568, 568, 592, 592, 592, 594, 594, 595, 595, 603, 607, 607, 619, 619, 634, 639, 651, 651, 654, 658, 658, 658, 667, 667, 674, 676, 676, 682, 682, 702, 702, 709, 723, 750, 764, 766, 771, 790, 797, 835, 841], "highest_longitudinal_frequency_at_gamma_cm-1": 859, "frequencies_at_zone_boundary_cm-1": {"A": [60, 60, 61, 61, 123, 125, 144, 144, 214, 214, 242, 242, 246, 258, 262, 262, 263, 279, 296, 296, 303, 303, 304, 308, 308, 316, 316, 317, 326, 326, 329, 330, 330, 344, 347, 353, 353, 353, 362, 362, 366, 372, 372, 373, 384, 384, 394, 402, 403, 403, 411, 411, 422, 422, 428, 428, 435, 445, 445, 449, 449, 458, 470, 470, 475, 475, 485, 485, 497, 497, 501, 504, 507, 507, 513, 513, 524, 540, 542, 542, 556, 556, 559, 563, 569, 569, 592, 592, 595, 595, 597, 597, 597, 604, 606, 606, 617, 618, 618, 629, 639, 645, 651, 651, 658, 658, 666, 666, 676, 676, 682, 682, 682, 702, 702, 702, 723, 750, 757, 768, 776, 781, 810, 822, 848, 857], "L": [145, 145, 180, 187, 192, 198, 210, 210, 221, 222, 226, 232, 240, 271, 279, 285, 287, 290, 300, 300, 307, 307, 308, 312, 314, 322, 328, 330, 330, 336, 348, 353, 356, 362, 368, 369, 370, 375, 379, 380, 387, 390, 395, 398, 400, 406, 406, 410, 410, 416, 416, 419, 421, 425, 429, 433, 441, 443, 447, 448, 449, 454, 458, 463, 469, 472, 474, 480, 487, 488, 492, 493, 498, 500, 502, 507, 513, 516, 523, 528, 529, 532, 543, 548, 556, 562, 570, 571, 582, 585, 585, 593, 604, 608, 615, 626, 627, 631, 632, 641, 642, 645, 650, 652, 655, 660, 660, 661, 664, 666, 675, 683, 691, 693, 709, 714, 725, 752, 756, 772, 789, 790, 806, 813, 817, 820], "M": [154, 163, 163, 166, 192, 196, 213, 217, 219, 225, 226, 232, 241, 265, 285, 287, 291, 291, 297, 302, 306, 308, 311, 311, 322, 327, 329, 331, 332, 337, 344, 345, 348, 356, 367, 367, 369, 376, 378, 379, 389, 390, 392, 395, 397, 400, 404, 410, 414, 417, 420, 423, 425, 428, 431, 432, 437, 445, 446, 447, 449, 454, 462, 465, 467, 470, 482, 482, 485, 488, 490, 495, 497, 500, 504, 504, 511, 516, 521, 526, 532, 536, 544, 547, 555, 555, 560, 576, 580, 584, 598, 602, 602, 607, 608, 619, 622, 632, 638, 641, 643, 647, 651, 654, 655, 659, 660, 662, 665, 667, 677, 684, 692, 693, 710, 716, 721, 726, 774, 781, 790, 797, 798, 806, 814, 823]}, "dispersion_cm-1": {"(ζ, 0, 0)": {"ζ = 0": [0, 0, 0, 114, 114, 115, 115, 226, 227, 231, 237, 238, 238, 246, 255, 255, 258, 263, 291, "…", 790, 797, 835, 841, 859], "ζ = 1/4*": [84, 95, 126, 161, 162, 170, 182, 221, 226, 228, 234, 244, 245, 251, 264, "…", 783, 793, 816, 822, 847], "ζ = 1/2": [154, 163, 163, 166, 192, 196, 213, 217, 219, 225, 226, 232, 241, 265, 285, "…", 797, 798, 806, 814, 823]}, "(ζ, ζ, 0)": {"ζ = 0": [0, 0, 0, 114, 114, 115, 115, 226, 227, 231, 237, 238, 238, 246, 255, 255, 258, 263, 291, "…", 790, 797, 835, 841, 859], "ζ = 1/3*": [155, 162, 164, 216, 220, 227, 227, 229, 230, 233, 235, 236, 249, 258, 260, "…", 792, 798, 799, 807, 815], "ζ = 1/2": [154, 163, 163, 166, 192, 196, 213, 217, 219, 225, 226, 232, 241, 265, 285, "…", 797, 798, 806, 814, 823]}, "(0, 0, ζ)": {"ζ = 0": [0, 0, 0, 114, 114, 115, 115, 226, 226, 231, 237, 238, 238, 246, 255, 255, 258, 263, 291, 291, 305, 309, 309, 311, 311, "…", 790, 797, 835, 839, 858], "ζ = 1/4*": [30, 30, 63, 89, 89, 135, 135, 182, 219, 219, 240, 240, 246, 258, 258, 258, 263, 269, 293, 293, 304, 307, 307, "…", 785, 804, 828, 845, 858], "ζ = 1/2": [60, 60, 61, 61, 123, 125, 144, 144, 214, 214, 242, 242, 246, 258, 262, 262, 263, 279, 296, 296, 303, 303, 304, "…", 781, 810, 822, 848, 857]}}, "density_of_states": {"bin_width_cm-1": 50, "percent_of_modes": [0, 0, 1, 3, 6, 6, 10, 10, 12, 10, 8, 7, 9, 8, 3, 4, 2, 0]}, "mean_frequency_cm-1": 474, "mean_frequency_by_element_cm-1": {"Mg": 381, "Al": 431, "O": 518}, "debye_temperature_of_the_mean_frequency_K": 909, "widest_gap_cm-1": 0, "zero_point_energy_meV_per_atom": 88.1, "vibrational_free_energy_meV_per_atom": {"50 K": 88, "100 K": 88, "200 K": 84, "298 K": 76, "600 K": 17, "1000 K": -114}, "vibrational_entropy_J_per_K_mol_atoms": {"50 K": 0.2, "100 K": 1.2, "200 K": 5.9, "298 K": 11.4, "600 K": 25.1, "1000 K": 37.0}, "isochoric_heat_capacity_J_per_K_mol_atoms": {"50 K": 0.5, "100 K": 3.2, "200 K": 11.1, "298 K": 16.4, "600 K": 22.2, "1000 K": 23.9}, "isochoric_specific_heat_at_298_K_J_per_g_K": 0.805, "mean_on_site_force_constant_N_per_m": {"Mg": 239, "Al": 339, "O": 279}, "rms_displacement_along_one_axis_at_298_K_Å": {"Mg": 0.063, "Al": 0.057, "O": 0.062}, "rms_displacement_along_one_axis_at_0_K_Å": {"Mg": 0.046, "Al": 0.042, "O": 0.049}, "rms_displacement_by_axis_at_298_K_Å": {"Mg": {"c": 0.063, "perpendicular to c": 0.064}, "Al": {"c": 0.058, "perpendicular to c": 0.057}, "O": {"c": 0.062, "perpendicular to c": 0.062}}}, "measured": ["Measured on MgAl2O4 (spinel, Fd-3m): Debye temperature 863 K (single crystal, 298 K, from elastic constants, Hill average from single-crystal elastic constants, ultrasonic pulse).", "Measured on MgAl2O4 (spinel, Fd-3m): Debye temperature 862 K (single crystal, 298 K, from elastic constants, natural, ordered).", "Measured on MgAl2O4 (spinel, Fd-3m): Debye temperature 887 K (from elastic constants).", "Measured on MgAl2O4 (spinel, Fd-3m): heat capacity 113 J/(mol K).", "Measured on MgAl2O4 (Fd-3m): heat capacity 28 cal/(mol K) (288 to 319 K).", "Measured on MgAl2O4 (cubic spinel, Fd-3m): highest zone-centre phonon 768 cm⁻¹ (single crystal, confocal Raman).", "Measured on MgAl2O4 (spinel, Fd-3m): standard entropy 19.3 cal/(mol K) (298 K).", "Measured on MgAl2O4 (Fd-3m): standard entropy 80.59 J/(mol K), or 11.51 J/(K·mol of atoms) (298 K)."], "structure": {"cell": {"a": 5.713, "c": 14.005}, "sites": [["Mg", "1a", 0, 0, 0], ["Mg", "1a", 0, 0, 0.2491], ["Mg", "1a", 0, 0, 0.6223], ["Mg", "1b", "1/3", "2/3", 0.3379], ["Mg", "1b", "1/3", "2/3", 0.58], ["Mg", "1c", "2/3", "1/3", 0.9178], ["Al", "1b", "1/3", "2/3", 0.9611], ["Al", "1c", "2/3", "1/3", 0.2931], ["Al", "1c", "2/3", "1/3", 0.6696], ["Al", "3d", 0.1689, 0.8311, 0.7933], ["Al", "3d", 0.5002, 0.4998, 0.1267], ["Al", "3d", 0.8361, 0.1639, 0.458], ["O", "1a", 0, 0, 0.3857], ["O", "1a", 0, 0, 0.8584], ["O", "1b", "1/3", "2/3", 0.1967], ["O", "1b", "1/3", "2/3", 0.7219], ["O", "1c", "2/3", "1/3", 0.0558], ["O", "1c", "2/3", "1/3", 0.5405], ["O", "3d", 0.1539, 0.8461, 0.5301], ["O", "3d", 0.1845, 0.8155, 0.0472], ["O", "3d", 0.481, 0.519, 0.8726], ["O", "3d", 0.5206, 0.4794, 0.3808], ["O", "3d", 0.815, 0.185, 0.2042], ["O", "3d", 0.8369, 0.1631, 0.7171]], "relaxed_in": "r²SCAN", "starting_structure": "a calculated one from the Materials Project"}, "ground_state": {"method": "r²SCAN", "program": "dft", "energy_above_hull_meV_per_atom": 9, "magnetic_order": "none"}, "notes_on_the_results": {"notes": ["The zone's boundary is listed only where a wave doubles the cell. The softest mode there has 44% of its kinetic energy on O, 38% on Al and 18% on Mg, and moves the atoms mostly perpendicular to c.", "The spectrum has no gap wider than 6 cm⁻¹.", "The remaining notes are on the crystal's structure and ground state.", "The crystal lies 9 meV per atom above another structure of this formula, a measured one (COD 9005807) in space group Fd-3m."]}, "run_times": {"this_property": ["r²SCAN single point (42 atoms, 32 k-points): 25 s on 4 vCPUs (AMD EPYC).", "r²SCAN single point, 249 runs: from 9 s (42 atoms, 32 k-points) to 36 s (84 atoms, 16 k-points) on 16 vCPUs (AMD EPYC), summing to 85 min.", "r²SCAN DFPT permittivity and Born charges with their ground state (42 atoms, 36 k-points, further k-points of its own for the field's response): 24 s on 16 vCPUs (AMD EPYC).", "phonopy, phonon spectrum and thermal properties from given force constants (42 atoms): 18 s on 4 vCPUs (AMD EPYC).", "phonopy, phonon density of states from given force constants (42 atoms): 8 s on 4 vCPUs (AMD EPYC).", "phonopy, phonon dispersion from given force constants (42 atoms): 3 s on 4 vCPUs (AMD EPYC).", "Together these used 23 vCPU-hours."]}}